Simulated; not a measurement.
{"formula": "CaY2O4", "space_group": "Cmcm", "property": "point defect", "of": {"defect": "interstitial H"}, "method": {"name": "r²SCAN supercell at one k-point, searched from several starting structures in PBEsol, corrected for its size, and set against HSE06's band edges", "program": "VASP 6.6.1, with our DFT code for the band edges and the permittivity, and pydefect 0.10.1 for the correction", "known_error": "Hydrogen's levels were 0.07 eV from measured ones on average in eight semiconductors, though in wide gaps it came out deep where a shallow state is also seen; formation energies were 0.5 eV off for Schottky and Frenkel pairs, nearly all in halides, and a like calculation of neutral oxygen vacancies was 0.8 eV off."}, "notes": ["Charges from +1 to −1 were calculated, in a supercell of 70 atoms whose images lie 9.9 Å apart. There, at one mean-value k-point, away from Γ, VASP relaxed eleven defect structures with PBEsol, and then, with r²SCAN, the best at each charge that the defect held. A relaxation stops, often at its first step in the second functional, once it is predicted to gain under 4 meV more in the first or 8 meV in the second, and that gain is counted. One that runs out of steps may have up to 50 meV left. The size correction (after Kumagai and Oba) uses a static permittivity of 17 to 45 by axis.", "Only its likeliest places were calculated, so a lower one may have been missed. Only the nearest neighbours are listed, so longer bonds may be left out. HSE06 often makes so wide a gap too narrow, by a few tenths of an eV or, in the widest, by over 2 eV, so levels may lie further from one edge or both than is given, and one just inside the true gap may be missed. The edges' error also passes into the formation energies of charged states, and of those with a shallow or localised carrier.", "The remaining notes are on the crystal's structure and ground state.", "The gap in r²SCAN is typically 20 to 30% too narrow, by our tests."], "caution": "The crystal's structure or ground state is in some doubt; see the notes after the results.", "structure": {"cell": {"a": 3.299, "b": 10.991, "c": 10.884}, "sites": [["Ca", "4c", 0, 0.1122, 0.25], ["Y", "8f", 0, 0.3677, 0.0745], ["O", "4a", 0, 0, 0], ["O", "4c", 0, 0.4673, 0.25], ["O", "8f", 0, 0.2673, 0.6133]], "relaxed_in": "r²SCAN", "starting_structure": "a calculated one from the Materials Project"}, "values": {"host_band_gap_eV": 4.72, "stable_charges": [1, -1], "transition_levels": [{"charges": "+1/-1", "above_valence_band_eV": 3.86, "below_conduction_band_eV": 0.86}], "formation_energy_with_fermi_level_at_valence_band_top_eV": {"+1": -2.18, "-1": 5.55}, "formation_energy_with_fermi_level_in_mid_gap_eV": 0.18, "growth_for_these_energies": {"favours_the_defect": "most", "chemical_potentials_from_elements_at_0_K_eV": {"H": -0.71}, "in_equilibrium_with": ["H₂ gas at 1000 K and 1 bar"]}}, "ground_state": {"method": "r²SCAN", "program": "our DFT code", "energy_above_hull_meV_per_atom": 74, "magnetic_order": "none"}, "notes_on_the_results": {"notes": ["Aligned by the mean electrostatic potential, HSE06's valence-band top lies 0.74 eV below r²SCAN's, and its conduction-band bottom 0.28 eV above r²SCAN's, whose gap is 3.70 eV with the supercell's settings. Unless it is said below, a deep level stays put while those edges move, so its depth changes by that edge's shift.", "The level (+1/−1) takes more than one electron at once (negative U), and there the charge 0 lies 0.84 eV higher by a hydrogen-like estimate.", "At a charge of +1, it has 1 O at 1.04 Å. At a charge of −1, it has 2 Y at 1.94 Å, 1 Ca at 1.98 Å and 1 O at 2.25 Å.", "H₂ is taken as no richer than at 1000 K and 1 bar, and all else is at 0 K. Steam and hydrogen's other gaseous compounds are counted only as solids at 0 K, so in a crystal that hydrogen reduces easily the true formation energy is higher. With the Fermi level less than 2.18 eV above the valence-band top its energy is below zero, so it would form until it had pushed the Fermi level back.", "The remaining notes are on the crystal's structure and ground state.", "Another structure of this formula, one from the Materials Project in space group Fd-3m, lies 17 meV per atom below the crystal."]}, "run_times": {"this_property": ["Our DFT code, r²SCAN single point (14 atoms, 81 k-points): 7 s on 4 vCPUs (AMD EPYC).", "Our DFT code, HSE06 single point (14 atoms, 24 k-points): 10 s on 16 vCPUs (AMD EPYC).", "Our DFT code, r²SCAN single point with band energies (14 atoms, 96 k-points, bands at 4 k-points): 7 s on 4 vCPUs (AMD EPYC).", "Our DFT code, r²SCAN DFPT Γ-point phonons, permittivity and Born charges with their ground state (14 atoms, 81 k-points, further k-points of its own for the field's response): 35 s on 16 vCPUs (AMD EPYC).", "pydefect, finite-size charge corrections, 13 runs: 2 to 3 s each on 4 vCPUs (AMD EPYC), summing to 33 s.", "Its runs, timed or not, include those on the perfect crystal, and any on an element, but not those behind its hull of competing phases."]}}